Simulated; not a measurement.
{"film": "amorphous In–Zn oxide (In:Zn = 1:1)", "defect": "an oxygen vacancy", "method": "Plane-wave PAW DFT in VASP 6.6.1, with the potentials In_d, Ga_d_GW, Zn, O and H, at 450 eV, in a periodic amorphous cell of about 72 metal atoms, made self-consistent at the one k-point (¼, ¼, ¼). Each run begins with a rough one in PBEsol, which in a charged cell gives a BRMIX warning, as it starts from neutral atoms. Every run is a single point at a structure that r²SCAN relaxed in our DFT code, in a cell that a learned potential had quenched. A defect's structure is a minimum from a search about one site. It needn't be the lowest there, nor its charge the stable one. The cell has one defect for about 100 O, and a uniform background cancels any charge. Its O are matched to the perfect film's by the least movement, which also names any vacant site, and a distance from the defect is from the nearest of that site and its H. r²SCAN and LAK are meta-GGAs, and HSE06 is a screened hybrid. A shift is a core electron's binding energy, as XPS sees it, less its element's mean in the perfect cell. An initial-state shift has no hole, and is that of the depth of r²SCAN's 1s level, for the metals too. A shift with the hole comes from the cost in total energy of taking an electron from one atom's O 1s, In 3d, Ga 2p or Zn 2p shell and out of the cell, while the valence electrons relax, without spin, and the atoms and the other core electrons are held. That cost less the 1s level's depth is set against its mean over eight O, or two atoms of that metal, drawn at random from the perfect cell, and the difference is added to the initial-state shift. A defect's cell is aligned with the perfect one on the levels of the half of the atoms that lie furthest from the defect. The atoms described are any hydroxyl's O, the nearest metal to any H on metal and, where electrons are trapped, the nearby metal or pair of metals whose spheres gain most s electrons in r²SCAN. Beside an H, those must also match the metals that hold the electrons in our DFT code. If that leaves no O or no metal, the most changed one is added, which is that within 4 Å whose 1s level the defect moves most, up or down. In, Ga and Zn count as bonded to O within 2.65, 2.35 and 2.5 Å, and to H within 2.45, 2.2 and 2.25, and H to O within 1.3.", "film's_making": "The film is modelled by 7 cubic, periodic and stoichiometric cells of 162 atoms, with no surface and no hydrogen of their own. A learned potential cooled each from a melt, at 10 K/ps from 1,900 to 700 K, at no pressure. 5 more of this film's cells were dropped for beginning to crystallise. r²SCAN relaxed the cells to zero pressure, though a cube keeps a shear stress of about 1 GPa, and aged them: it put a vacancy (neutral, and +2) or a proton at each O, or a hydride beside each metal atom, relaxed, undid that and relaxed again, and kept any form that was over 0.04 eV lower with no O–O or metal–metal bond. A wider search can still find lower ones. A sputtered or ALD film isn't made so, and its structure may differ.", "known_errors": "An initial-state shift can have the wrong sign beside a defect: in our first 450 or so defects, r²SCAN's hole added 0.4 to 1.0 eV at a hydroxyl, and took 0.3 to 1.0 eV from a metal with trapped electrons, 0.2 ± 0.1 from a hydride's metal and 0.1 ± 0.2 from an O beside a vacancy. Beside a charged defect that was alone, with no free carriers, the shifts would be roughly 0.2 eV higher for each positive charge and lower for each negative one, which can be 100% of them, and that isn't added. The few drawn atoms leave the zero of the shifts with a hole unsure by about 0.04 eV, or 8% of a shift of 0.5 eV. In five defects' cells, a cutoff of 600 eV or four k-points moved r²SCAN's shifts by at most 0.01 eV, or 2% of their mean size. Between gases, such shifts were within about 5% of those of PySCF with all electrons, though each metal had only two or three gases. No larger cell was tried, and no second code has repeated a film.", "lab_check": "Against hydroxyls' measured O 1s shifts in eight crystalline hydroxides and oxyhydroxides, r²SCAN's were 14% (0.16 eV) off on average, mostly too small, which passes our bar of 25%. LAK's and HSE06's were 12% off. In amorphous InGaZnO₄, ZnGa₂O₄ and ZnAl₂O₄, seven separations of O 1s from a metal's line, less the same in that metal's own oxide, were 92% (0.23 eV) off in r²SCAN, which misses that bar, though the sources themselves scatter by 0.1 to 0.3 eV. The shifts of metal–metal bonds in GaSe and InSe had the right sign and were 33% too small, but are too few for a test. No shift at a vacancy or a hydride was checked.", "series": "XPS shifts: oxygen vacancies in amorphous In–Zn oxide (In:Zn = 1:1)", "cell": {"name": "cell 6, site 132", "atoms_with_no_defect": "In36 Zn36 O90", "side_Å": 12.78, "film's_density_g/cm³": 6.32}, "charge": "0", "metals_about_the_vacant_site_in_the_perfect_film": "InZn3", "atoms_within_4_Å_of_the_defect_or_described_below,_by_their_numbers_in_this_cell,_xyz_in_Å": "the vacant site: 0.00 0.00 0.00; In 31: -0.22 -1.55 1.11; Zn 63: -1.92 0.33 -0.40; Zn 45: 0.31 1.95 1.17; Zn 38: 0.13 1.16 -2.04; O 109: 0.45 2.50 -0.74; In 8: 2.85 -0.09 0.59; O 95: -1.82 1.21 -2.17; O 140: -1.23 -2.88 -0.37; O 102: -2.55 1.61 0.94; O 134: 2.29 1.86 1.17; O 128: 2.06 -1.01 2.26; O 138: -0.24 1.33 2.94; O 73: -2.30 -1.44 1.80; O 127: 3.27 0.85 -1.29; O 149: 1.14 0.40 -3.46; O 159: -3.68 -0.55 -0.67; Zn 66: -2.31 1.06 2.80; Zn 52: 2.54 2.74 -0.77; O 137: 3.28 -1.89 -0.52; O 92: 0.82 -3.54 1.36; O 132: -0.18 -2.01 3.43; In 25: 0.97 -0.15 3.86", "about_this_form": ["In r²SCAN this form's highest filled level lies over the conduction edge or within 0.3 eV of it, so in a larger cell the band may take its electrons."], "atoms": [{"line": "O 1s of atom 109", "is": "the most changed O within 4 Å", "neighbours_(and_how_many_O_each_metal_has)": "Zn at 1.89 Å (3 O), Zn at 1.99 Å (4 O), Zn at 2.10 Å (6 O), In at 2.19 Å (6 O)", "from_the_defect_Å": 2.65, "in_the_perfect_film": "Zn at 1.93 Å (4 O), Zn at 2.05 Å (5 O), Zn at 2.05 Å (6 O), In at 2.12 Å (6 O)", "moved_from_there_Å": 0.14, "initial-state_shift_in_r²SCAN_eV": 0.14, "of_which_the_change_from_the_perfect_film_eV": 0.48, "shift_with_the_hole_eV": {"r²SCAN": 0.08, "LAK": 0.05, "HSE06": 0.04}}, {"line": "In 3d of atom 31", "is": "a metal with a share of the trapped electrons", "neighbours": "O at 2.19, 2.23, 2.25, 2.36 and 2.62 Å; nearest metal Zn at 2.95 Å", "from_the_defect_Å": 1.92, "in_the_perfect_film": "O at 2.14, 2.16, 2.18, 2.20, 2.24 and 2.37 Å; nearest metal Zn at 2.93 Å", "moved_from_there_Å": 0.24, "s_electrons_gained_in_r²SCAN": 0.13, "initial-state_shift_in_r²SCAN_eV": 0.28, "of_which_the_change_from_the_perfect_film_eV": 0.19, "shift_with_the_hole_eV": {"r²SCAN": -0.51, "LAK": -0.48, "HSE06": -0.58}}], "other_atoms_within_4_Å": {"columns": "the atom (and its neighbours), its distance from the defect in Å, its initial-state shift in r²SCAN, and the change in that from the perfect film, in eV", "rows": ["Zn 63 (3 O, was 4 O) 1.99 0.56 0.68", "Zn 45 (4 O, was 5 O) 2.29 0.29 0.49", "Zn 38 (3 O, was 4 O) 2.35 0.90 0.68", "In 8 (5 O) 2.91 -0.08 0.05", "O 95 (In2Zn2) 3.08 0.32 0.31", "O 140 (In2Zn2) 3.15 -0.33 -0.12", "O 102 (InZn3) 3.15 -0.06 0.12", "O 134 (InZn3) 3.17 -0.19 0.10", "O 128 (In3Zn) 3.23 -0.06 -0.30", "O 138 (InZn3) 3.24 0.25 0.07", "O 73 (In3) 3.26 -0.60 -0.14", "O 127 (In3Zn) 3.62 -0.11 0.03", "O 149 (InZn3) 3.66 0.66 0.16", "O 159 (InZn3) 3.78 -0.27 -0.07", "Zn 66 (4 O) 3.78 -0.41 0.01", "Zn 52 (6 O) 3.81 -0.40 0.09", "O 137 (In3Zn, was In2Zn) 3.82 0.16 0.08", "O 92 (In3Zn) 3.87 -0.01 -0.05", "O 132 (In4) 3.98 -0.32 -0.14", "In 25 (5 O) 3.98 0.03 -0.11"]}, "initial-state_shifts_in_r²SCAN_of_the_cell's_89_O": {"mean_change_from_the_perfect_film_of_the_14_within_4_Å_eV": 0.04, "greatest_eV": {"here": 0.66, "at_the_same_sites_in_the_perfect_film": 0.5}, "number_over_+0.8_eV": {"here": 0, "at_the_same_sites_in_the_perfect_film": 0}}, "mean_seconds_for_one_hole_on_16_vCPUs,_with_the_last_two_starting_from_r²SCAN's_orbitals": {"the start in PBEsol": 226, "r²SCAN": 520, "LAK": 620, "HSE06": 2080}, "run_times": ["r²SCAN ground state, with core levels and field gradients, in VASP, 2 runs (161 to 162 atoms): 487 to 517 s each on 16 vCPUs (Intel Xeon).", "single points with a core hole in r²SCAN, then LAK, then HSE06, in VASP, 2 runs (161 atoms): 2,958 to 3,939 s each on 16 vCPUs (AMD EPYC, Intel Xeon).", "LAK ground state, with core levels and field gradients, in VASP (161 atoms): 789 s on 16 vCPUs (Intel Xeon).", "HSE06 ground state, with core levels and field gradients, in VASP (161 atoms): 3,630 s on 16 vCPUs (Intel Xeon)."]}